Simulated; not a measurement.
{"formula": "Ag3In", "space_group": "Pm-3m", "property": "surface energy and work function", "of": {"face": "(1 1 1)", "termination": "Ag3In, with Ag3In at 2.42 Å beneath it as cut"}, "method": {"name": "r²SCAN on a slab", "program": "dft", "known_error": "In our r²SCAN tests, work functions were 0.2 eV too low on average and up to 0.7 (37 faces of 16 crystals), and five elements' mean surface energies within 21% of measurement; compounds' are untested."}, "notes": ["The surface stress is rough: in our test on one face of a metal, it went from 0.8 to 1.9 N/m with the mesh and the thickness.", "The cut breaks 19.8 Ag–Ag (2.96 Å) and 19.8 Ag–In (2.96 Å) bonds per nm², for the two new faces together.", "The slab is bare and stoichiometric. A learned potential (PET-OMat) chose its cut and starting positions, from which r²SCAN relaxed it. A reconstruction may have been missed, and no other thickness was tried.", "The remaining notes are on the crystal's structure and ground state.", "A real form can lie above another if it is made at high pressure or temperature. DFT can also misrank two forms, as r²SCAN puts rutile above anatase, and hcp Co above bcc."], "caution": "The crystal's structure or ground state is in some doubt; see the notes after the results.", "structure": {"cell": {"a": 4.186}, "sites": [["Ag", "3c", 0, 0.5, 0.5], ["In", "1a", 0, 0, 0]], "relaxed_in": "r²SCAN", "starting_structure": "a measured one from the Crystallography Open Database", "slab": {"atoms": 24, "thickness_A": 14.5, "surface_cell": {"a": 5.92, "b": 5.92, "gamma": 60.0}}}, "values": {"surface_energy_J_per_m2": 0.74, "work_function_eV": 4.41, "tensile_surface_stress_averaged_over_directions_N_per_m": 2.0, "outer_atoms_move_out_from_slab_middle_A": {"Ag": -0.04, "In": 0.27}}, "ground_state": {"method": "r²SCAN", "program": "dft", "energy_above_hull_meV_per_atom": 13, "magnetic_order": "none"}, "notes_on_the_results": {"notes": ["The remaining notes are on the crystal's structure and ground state.", "The crystal lies 13 meV per atom above another structure of this formula, one built by analogy with a form of Au₃In, in space group Pmmn."]}, "run_times": {"this_property": ["The learned potential PET-OMat, screening and relaxations of candidate slabs, 3 runs (at most 112 atoms): from 26 s (1 face) to 71 s (8 faces) on 16 vCPUs (AMD EPYC), summing to 2.1 min.", "r²SCAN relaxation in a fixed cell, 6 runs (cell with vacuum): from 21 s (24 atoms, 49 k-points, 3 steps) to 5.2 min (40 atoms, 35 k-points, 3 steps) on 16 vCPUs, summing to 14 min.", "r²SCAN single point, 5 runs (cell with vacuum): from 30 s (24 atoms, 100 k-points) to 3.2 min (40 atoms, 70 k-points) on 16 vCPUs, summing to 9.0 min.", "r²SCAN single point, 6 runs: from 8 s (4 atoms, 2,704 k-points) to 48 s (16 atoms, 169 k-points, cell with vacuum) on 4 vCPUs (AMD EPYC), summing to 2.7 min.", "Together these used 6.8 vCPU-hours.", "These runs were for 6 cuts of its faces together."]}}